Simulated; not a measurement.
{"formula": "KBa2RhH8", "space_group": "P-3m1", "property": "Bader charges", "method": {"name": "r²SCAN, with Bader's analysis of the density", "program": "our DFT code", "known_error": "In our tests on over 100 crystals, our DFT code's and VASP's mean charges of an element differed by 0.01 e in the median, and by about 0.3 e at most, in perchlorates, where our DFT code's match a calculation with all the electrons."}, "notes": ["Sites are numbered by element in the order of the structure's list, and are given only where an element's atoms differ by 0.05 e or more.", "A Bader charge is not an oxidation state: in a salt it's usually smaller, and in an alloy it also counts how the atoms share the space.", "Our own script averages the atoms' charges, and gives any maximum of the density on a bond between two like atoms of a non-metal or metalloid to those atoms.", "The remaining notes are on the crystal's structure and ground state.", "The gap in r²SCAN is typically 20 to 30% too narrow, by our tests."], "structure": {"cell": {"a": 5.28, "c": 7.447}, "sites": [["K", "1a", 0, 0, 0], ["Ba", "2d", "1/3", "2/3", 0.2892], ["Rh", "1b", 0, 0, 0.5], ["H", "2d", "1/3", "2/3", 0.9334], ["H", "6i", 0.149, 0.851, 0.626]], "relaxed_in": "r²SCAN", "starting_structure": "a calculated one from the Alexandria database"}, "values": {"mean_charges_e": {"K": 0.81, "Ba": 1.49, "Rh": 0.08, "H": -0.48}, "charges_of_unlike_sites_e": {"H1": -0.74, "H2": -0.4}, "mean_basin_volumes_Å3": {"K": 21.5, "Ba": 27.3, "Rh": 17.2, "H": 10.8}}, "ground_state": {"method": "r²SCAN", "program": "our DFT code", "energy_above_hull_meV_per_atom": 42, "magnetic_order": "none"}, "run_times": {"this_property": ["Our DFT code, r²SCAN single point with Bader charges (12 atoms, 240 k-points): 14 s on 4 vCPUs (Intel Xeon)."]}}